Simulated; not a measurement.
{"formula": "PdSb", "space_group": "P2_1/m", "property": "Mössbauer parameters", "of": {"nucleus": "121Sb"}, "method": {"name": "r²SCAN", "program": "dft", "known_error": "In our tests its isomer shifts missed 16 measured ones by 0.5 mm/s on average, and its quadrupole couplings missed 83 measured ones of various elements, three of them Sb's, by 10% in the median."}, "notes": ["The parameters are for atoms at rest. Velocities are for the γ ray of 37.13 keV. The coupling is eQVzz, for the ground level's tabulated quadrupole moment Q of −543 mb (Stone, IAEA, INDC(NDS)-0833, 2021).", "The isomer shift is against InSb, from the density at the nucleus by a straight line that is fitted to the measured shifts of 16 sites. In our tests that line put InSb itself at +0.47 mm/s, and not at zero. How well it ranks similar crystals hasn't been tested.", "Spin–orbit coupling is left out, which can move the gradients at and beside Sb. In our tests it moved some heavy elements' by next to nothing, and Bi's in Bi₂Se₃ by over half."], "values": {"sites": {"Sb": {"isomer_shift_mm_per_s": -1.49, "quadrupole_coupling_mm_per_s": 2.91, "Vzz_1e21_V_per_m2": -6.65, "asymmetry": 0.13, "Vzz_axis": "at 55° to its shortest bond (to Pd)"}}}, "structure": {"cell": {"a": 4.037, "b": 3.724, "c": 5.434, "beta": 103.31}, "sites": [["Pd", "2e", 0.168, 0.25, 0.1878], ["Sb", "2e", 0.3152, 0.25, 0.7089]], "relaxed_in": "r²SCAN", "starting_structure": "a calculated one from the Alexandria database"}, "ground_state": {"method": "r²SCAN", "program": "dft", "energy_above_hull_meV_per_atom": 102, "magnetic_order": "none"}, "notes_on_the_results": {"notes": ["By Löwdin's projections, Sb's valence shell holds 1.74 s and 3.23 p electrons, of which the p orbital along the axis of Vzz holds 1.13 electrons, and the two across it 1.05 each on average. These counts move charge from anions to cations, so they compare only between sites with like neighbours, and to about 0.03 electron. In our tests an imbalance of under 0.2 electron followed the gradient poorly. In a few test crystals an s electron was worth about −19 mm/s of shift, and a p electron +1.", "The remaining notes are on the crystal's structure and ground state.", "The crystal lies 102 meV per atom above another structure of this formula, a measured one (COD 1538673) in space group P6_3/mmc."]}, "run_times": {"this_property": ["r²SCAN single point with electric field gradients, 2 runs (4 atoms): 19 s (4,950 k-points) and 23 s (12,600 k-points) on 16 vCPUs.", "r²SCAN single point (4 atoms, 2,592 k-points): 22 s on 16 vCPUs (Intel Xeon).", "Together these used 17 vCPU-minutes."]}}